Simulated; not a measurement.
{"formula": "Cu3Au2", "space_group": "C2/m", "property": "plasma frequency and Fermi velocity", "method": {"name": "r²SCAN", "program": "The DFT code and BoltzTraP2 26.3.1", "known_error": "In our tests on 28 metals, its plasma frequencies missed the measured ones by 13% in the median and were mostly too high, most of all in the magnets Fe and FeSn, at 1.7 and 2.6 times the measured."}, "notes": ["BoltzTraP2 interpolated the bands from 779 irreducible k-points. The sums over the Fermi surface are at 300 K, without spin–orbit coupling. The plasma frequency is Drude's, unscreened. All electrons are taken to have one mean free path λ, which isn't calculated. Correlations that make electrons heavier are left out."], "values": {"plasma_frequency_eV": 7.82, "rms_fermi_velocity_1e5_m_per_s": 11.0, "resistivity_times_mean_free_path_1e-16_ohm_m2": 9.03, "lowest_plasma_frequency_eV": 7.71, "highest_plasma_frequency_eV": 7.98, "resistivity_times_mean_free_path_along_best_axis_1e-16_ohm_m2": 8.64, "resistivity_times_mean_free_path_along_worst_axis_1e-16_ohm_m2": 9.36}, "structure": {"cell": {"a": 8.503, "b": 3.797, "c": 6.021, "beta": 133.78}, "sites": [["Cu", "2a", 0, 0, 0], ["Cu", "4i", 0.1984, 0, 0.5944], ["Au", "4i", 0.412, 0, 0.2022]], "relaxed_in": "r²SCAN", "starting_structure": "a calculated one from the Alexandria database"}, "ground_state": {"method": "r²SCAN", "program": "dft", "energy_above_hull_meV_per_atom": 18, "magnetic_order": "none"}, "notes_on_the_results": {"notes": ["The plasma frequency is 7.98 eV normal to the ab plane, 7.76 along a and 7.71 along b, with a root mean square of 7.82. On their own k-mesh, these sums have 0.27 states per eV and atom at the Fermi level.", "The resistivity times λ is 8.64 × 10⁻¹⁶ Ω m² at 3° from the normal to the ab plane, 9.10 at 3° from a and 9.36 along b, with a harmonic mean of 9.03.", "The remaining notes are on the crystal's structure and ground state.", "Another structure of this formula, one from OQMD in space group P4/m, lies 9 meV per atom below the crystal."]}, "run_times": {"this_property": ["r²SCAN single point with band energies, 2 runs (5 atoms, 672 k-points): 22 s (bands at 296 k-points) and 26 s (bands at 320 k-points) on 4 vCPUs (AMD EPYC).", "r²SCAN single point with band energies (5 atoms, 672 k-points, bands at 779 k-points): 8 s on 16 vCPUs (AMD EPYC).", "BoltzTraP2, band interpolation and Boltzmann transport, 2 runs (5 atoms, 4 bands): 12 s (296 irreducible k-points) and 12 s (779 irreducible k-points) on 4 vCPUs (AMD EPYC).", "Together these used 6.9 vCPU-minutes."]}}